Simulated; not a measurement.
{"formula": "Cu2ZnSiSe4", "space_group": "I-42m", "property": "Pockels effect", "method": {"name": "r²SCAN perturbation theory for χ⁽²⁾, the Raman tensors, the Born charges and the vibrations at Γ, in a clamped cell at 0 K and at low optical frequency", "program": "The DFT code, with our own scripts for combining those by Veithen, Gonze and Ghosez's formula", "known_error": "In our tests on three crystals whose gaps in r²SCAN are under 1.5 eV, CdSe's r was 0.9 times the measured one, GaAs's 1.4 times, and CuCl's had the wrong sign."}, "notes": ["r is in Voigt's notation, with x, y and z along a, b and c. Symmetry gives the entries that aren't listed, and all change sign in the inverted crystal.", "Each largest value is over all polarisations of the light and directions of the field. The field's sense, which isn't given, is the one that makes r positive, and its parts' signs follow that.", "A field E changes the refractive index n by −n³rE/2.", "Copper's filled 3d levels lie too high in r²SCAN, which often makes the gap far too narrow, so the electrons' response may be several times too large.", "The remaining notes are on the crystal's structure and ground state.", "r²SCAN puts Cu's and Ag's filled d levels too high, so such a compound's gap is typically 0.6 to 1.1 eV too narrow, and can close."], "structure": {"cell": {"a": 5.521, "c": 11.083}, "sites": [["Cu", "4d", 0, 0.5, 0.25], ["Zn", "2a", 0, 0, 0], ["Si", "2b", 0, 0, 0.5], ["Se", "8i", 0.2367, 0.2367, 0.3748]], "relaxed_in": "r²SCAN", "starting_structure": "a calculated one from the Materials Project"}, "values": {"largest_r_pm_per_V": 2.19, "largest_n3r_pm_per_V": 53.3, "largest_n3r_over_the_permittivity_along_the_field_pm_per_V": 4.98, "of_the_largest_r": {"light_polarised": "at θ = 55° from z and φ = 45° from x", "field": "at θ = 54° from z and φ = 45° from x", "electrons_part_pm_per_V": 2.01, "ions_part_pm_per_V": 0.17, "clamped_permittivity_along_the_field": 10.7, "vibrations_that_give_most": [{"frequency_cm-1": 197, "part_pm_per_V": 0.61, "kinetic_energy": "63% on Se and 37% on Cu"}, {"frequency_cm-1": 165, "part_pm_per_V": -0.17, "kinetic_energy": "38% on Cu, 32% on Zn and 28% on Se"}]}, "r_pm_per_V": {"r63": 1.9, "r41": 1.89}, "electrons_parts_pm_per_V": {"r63": 1.82, "r41": 1.7}, "ions_parts_pm_per_V": {"r63": 0.09, "r41": 0.18}, "refractive_indices_for_light_polarised": {"across c": 2.868, "along c": 2.963}}, "ground_state": {"method": "r²SCAN", "program": "dft", "energy_above_hull_meV_per_atom": 6, "magnetic_order": "none"}, "notes_on_the_results": {"notes": ["The electrons' response keeps r²SCAN's own gap, which is about 0.8 eV on its k-mesh, though a mesh can miss the band edges. The cell is clamped, as above its acoustic resonances, so the part that a piezoelectric strain adds is left out.", "The product n³r is largest for about the same light and field as r.", "The ratio of n³r to the clamped permittivity along the field is largest for about the same light and field as r.", "The remaining notes are on the crystal's structure and ground state.", "Another structure of this formula, one from the Materials Project in space group I-4, lies 6 meV per atom below the crystal."]}, "run_times": {"this_property": ["r²SCAN DFPT Raman tensors and χ⁽²⁾ with their ground state (8 atoms, 4×4×4 k-mesh, 11×11×11 k-mesh for the density and further k-points of its own for the field's response): 8.5 min on 16 vCPUs (AMD EPYC).", "r²SCAN DFPT Γ-point phonons, permittivity and Born charges with their ground state (8 atoms, 245 k-points, 980-point k-mesh for the density and further k-points of its own for the field's response): 69 s on 16 vCPUs (AMD EPYC).", "Together these used 2.6 vCPU-hours."]}}